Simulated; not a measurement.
{"formula": "YSbO4", "space_group": "P-1", "property": "infrared spectrum", "method": {"name": "r²SCAN, from the harmonic vibrations at Γ and the Born charges", "program": "dft", "known_error": "In our tests of r²SCAN on 200 measured infrared and Raman lines of 41 crystals, half of the frequencies were within 1.6% and nine in ten within 7%, soft ones worst, but no intensity was compared with a measurement."}, "notes": ["By symmetry, the optical modes are 36Ag, seen in Raman spectra alone; and 33Au, seen in infrared spectra alone.", "Only a few kinds of bond are examined in naming a mode's motion, so it may also stretch others.", "The lines are at their harmonic, transverse frequencies. Stability away from Γ wasn't calculated. Intensities are areas, averaged over directions and for a mole of the formula as it's written. A relative one has the largest as 100, and is null where symmetry forbids the line. Only the main shares of the kinetic energy are given.", "The values leave out spin–orbit coupling.", "The remaining notes are on the crystal's structure and ground state.", "The gap in r²SCAN is typically 20 to 30% too narrow, by our tests."], "caution": "Some of these results are doubtful; see the notes after them.", "values": {"infrared_active_lines": 33, "strongest_line_cm-1": 364, "its_intensity_km_per_mol": 620, "total_intensity_km_per_mol": 4892, "highest_polar_longitudinal_frequency_cm-1": 800, "lines": [{"frequency_cm-1": 94, "symmetry": "Ag", "relative_intensity": null, "raman_active": true, "kinetic_energy": "Y 59%, Sb 27%"}, {"frequency_cm-1": 108, "symmetry": "Ag", "relative_intensity": null, "raman_active": true, "kinetic_energy": "Sb 50%, Y 39%"}, {"frequency_cm-1": 115, "symmetry": "Au", "relative_intensity": 4, "raman_active": false, "kinetic_energy": "Y 71%, O 27%"}, {"frequency_cm-1": 123, "symmetry": "Ag", "relative_intensity": null, "raman_active": true, "kinetic_energy": "Sb 35%, Y 33%, O 32%"}, {"frequency_cm-1": 135, "symmetry": "Ag", "relative_intensity": null, "raman_active": true, "kinetic_energy": "Y 45%, Sb 31%, O 24%"}, {"frequency_cm-1": 139, "symmetry": "Au", "relative_intensity": 17, "raman_active": false, "kinetic_energy": "Y 51%, O 33%, Sb 17%"}, {"frequency_cm-1": 149, "symmetry": "Ag", "relative_intensity": null, "raman_active": true, "kinetic_energy": "Sb 49%, Y 31%, O 20%"}, {"frequency_cm-1": 160, "symmetry": "Au", "relative_intensity": 19, "raman_active": false, "kinetic_energy": "O 56%, Y 30%"}, {"frequency_cm-1": 160, "symmetry": "Ag", "relative_intensity": null, "raman_active": true, "kinetic_energy": "Y 56%, Sb 25%, O 19%"}, {"frequency_cm-1": 173, "symmetry": "Au", "relative_intensity": 16, "raman_active": false, "kinetic_energy": "Y 51%, Sb 26%, O 24%"}, {"frequency_cm-1": 177, "symmetry": "Ag", "relative_intensity": null, "raman_active": true, "kinetic_energy": "Y 57%, Sb 34%"}, {"frequency_cm-1": 182, "symmetry": "Ag", "relative_intensity": null, "raman_active": true, "kinetic_energy": "Y 75%, Sb 21%"}, {"frequency_cm-1": 190, "symmetry": "Au", "relative_intensity": 8, "raman_active": false, "kinetic_energy": "Y 84%"}, {"frequency_cm-1": 194, "symmetry": "Au", "relative_intensity": 2, "raman_active": false, "kinetic_energy": "O 40%, Sb 35%, Y 25%"}, {"frequency_cm-1": 198, "symmetry": "Ag", "relative_intensity": null, "raman_active": true, "kinetic_energy": "Sb 51%, O 33%, Y 16%"}, {"frequency_cm-1": 200, "symmetry": "Ag", "relative_intensity": null, "raman_active": true, "kinetic_energy": "O 42%, Y 38%, Sb 20%"}, {"frequency_cm-1": 206, "symmetry": "Ag", "relative_intensity": null, "raman_active": true, "kinetic_energy": "O 48%, Y 26%, Sb 26%"}, {"frequency_cm-1": 223, "symmetry": "Au", "relative_intensity": 0, "raman_active": false, "kinetic_energy": "Y 48%, O 29%, Sb 24%"}, {"frequency_cm-1": 225, "symmetry": "Au", "relative_intensity": 0, "raman_active": false, "kinetic_energy": "Y 35%, O 34%, Sb 31%"}, {"frequency_cm-1": 227, "symmetry": "Au", "relative_intensity": 3, "raman_active": false, "kinetic_energy": "Sb 44%, O 40%, Y 16%"}, {"frequency_cm-1": 234, "symmetry": "Au", "relative_intensity": 5, "raman_active": false, "kinetic_energy": "O 56%, Sb 29%, Y 15%"}, {"frequency_cm-1": 240, "symmetry": "Au", "relative_intensity": 3, "raman_active": false, "kinetic_energy": "O 74%"}, {"frequency_cm-1": 249, "symmetry": "Ag", "relative_intensity": null, "raman_active": true, "kinetic_energy": "O 45%, Sb 40%, Y 15%"}, {"frequency_cm-1": 251, "symmetry": "Ag", "relative_intensity": null, "raman_active": true, "kinetic_energy": "O 76%, Sb 16%"}, {"frequency_cm-1": 285, "symmetry": "Au", "relative_intensity": 24, "raman_active": false, "kinetic_energy": "O 83%, Sb 16%"}, {"frequency_cm-1": 290, "symmetry": "Ag", "relative_intensity": null, "raman_active": true, "kinetic_energy": "O 80%, Sb 16%"}, {"frequency_cm-1": 292, "symmetry": "Au", "relative_intensity": 37, "raman_active": false, "kinetic_energy": "O 63%, Sb 27%"}, {"frequency_cm-1": 294, "symmetry": "Au", "relative_intensity": 35, "raman_active": false, "kinetic_energy": "O 70%, Sb 25%"}, {"frequency_cm-1": 301, "symmetry": "Ag", "relative_intensity": null, "raman_active": true, "kinetic_energy": "O 50%, Y 40%"}, {"frequency_cm-1": 306, "symmetry": "Au", "relative_intensity": 12, "raman_active": false, "kinetic_energy": "O 73%, Sb 23%"}, {"frequency_cm-1": 316, "symmetry": "Au", "relative_intensity": 8, "raman_active": false, "kinetic_energy": "O 91%"}, {"frequency_cm-1": 317, "symmetry": "Ag", "relative_intensity": null, "raman_active": true, "kinetic_energy": "O 46%, Sb 31%, Y 23%"}, {"frequency_cm-1": 329, "symmetry": "Ag", "relative_intensity": null, "raman_active": true, "kinetic_energy": "O 96%"}, {"frequency_cm-1": 337, "symmetry": "Au", "relative_intensity": 10, "raman_active": false, "kinetic_energy": "Sb 52%, O 25%, Y 23%"}, {"frequency_cm-1": 343, "symmetry": "Ag", "relative_intensity": null, "raman_active": true, "kinetic_energy": "O 95%"}, {"frequency_cm-1": 364, "symmetry": "Au", "relative_intensity": 100, "raman_active": false, "kinetic_energy": "O 90%"}, {"frequency_cm-1": 369, "symmetry": "Ag", "relative_intensity": null, "raman_active": true, "kinetic_energy": "O 90%"}, {"frequency_cm-1": 382, "symmetry": "Ag", "relative_intensity": null, "raman_active": true, "kinetic_energy": "O 78%, Sb 15%"}, {"frequency_cm-1": 389, "symmetry": "Ag", "relative_intensity": null, "raman_active": true, "kinetic_energy": "O 82%"}, {"frequency_cm-1": 396, "symmetry": "Au", "relative_intensity": 37, "raman_active": false, "kinetic_energy": "O 80%, Sb 18%"}, {"frequency_cm-1": 401, "symmetry": "Ag", "relative_intensity": null, "raman_active": true, "kinetic_energy": "O 92%"}, {"frequency_cm-1": 420, "symmetry": "Au", "relative_intensity": 10, "raman_active": false, "kinetic_energy": "O 97%"}, {"frequency_cm-1": 429, "symmetry": "Au", "relative_intensity": 73, "raman_active": false, "kinetic_energy": "O 89%"}, {"frequency_cm-1": 436, "symmetry": "Ag", "relative_intensity": null, "raman_active": true, "kinetic_energy": "O 95%"}, {"frequency_cm-1": 456, "symmetry": "Ag", "relative_intensity": null, "raman_active": true, "kinetic_energy": "O 79%, Sb 20%"}, {"frequency_cm-1": 457, "symmetry": "Au", "relative_intensity": 37, "raman_active": false, "kinetic_energy": "O 96%"}, {"frequency_cm-1": 461, "symmetry": "Au", "relative_intensity": 94, "raman_active": false, "kinetic_energy": "O 91%"}, {"frequency_cm-1": 480, "symmetry": "Ag", "relative_intensity": null, "raman_active": true, "kinetic_energy": "O 92%"}, {"frequency_cm-1": 485, "symmetry": "Au", "relative_intensity": 18, "raman_active": false, "kinetic_energy": "O 94%"}, {"frequency_cm-1": 486, "symmetry": "Ag", "relative_intensity": null, "raman_active": true, "kinetic_energy": "O 92%"}, {"frequency_cm-1": 499, "symmetry": "Ag", "relative_intensity": null, "raman_active": true, "kinetic_energy": "O 93%"}, {"frequency_cm-1": 523, "symmetry": "Au", "relative_intensity": 43, "raman_active": false, "kinetic_energy": "O 91%", "motion": "stretches Sb–O"}, {"frequency_cm-1": 538, "symmetry": "Ag", "relative_intensity": null, "raman_active": true, "kinetic_energy": "O 96%", "motion": "stretches Sb–O"}, {"frequency_cm-1": 560, "symmetry": "Ag", "relative_intensity": null, "raman_active": true, "kinetic_energy": "O 96%", "motion": "stretches Sb–O"}, {"frequency_cm-1": 564, "symmetry": "Au", "relative_intensity": 30, "raman_active": false, "kinetic_energy": "O 97%", "motion": "stretches Sb–O"}, {"frequency_cm-1": 573, "symmetry": "Ag", "relative_intensity": null, "raman_active": true, "kinetic_energy": "O 94%", "motion": "stretches Sb–O"}, {"frequency_cm-1": 585, "symmetry": "Au", "relative_intensity": 12, "raman_active": false, "kinetic_energy": "O 97%", "motion": "stretches Sb–O"}, {"frequency_cm-1": 624, "symmetry": "Ag", "relative_intensity": null, "raman_active": true, "kinetic_energy": "O 97%", "motion": "stretches Sb–O"}, {"frequency_cm-1": 629, "symmetry": "Au", "relative_intensity": 11, "raman_active": false, "kinetic_energy": "O 97%", "motion": "stretches Sb–O"}, {"frequency_cm-1": 667, "symmetry": "Ag", "relative_intensity": null, "raman_active": true, "kinetic_energy": "O 96%", "motion": "stretches Sb–O"}, {"frequency_cm-1": 680, "symmetry": "Au", "relative_intensity": 29, "raman_active": false, "kinetic_energy": "O 97%", "motion": "stretches Sb–O"}, {"frequency_cm-1": 688, "symmetry": "Ag", "relative_intensity": null, "raman_active": true, "kinetic_energy": "O 95%", "motion": "stretches Sb–O"}, {"frequency_cm-1": 693, "symmetry": "Au", "relative_intensity": 59, "raman_active": false, "kinetic_energy": "O 96%", "motion": "stretches Sb–O"}, {"frequency_cm-1": 701, "symmetry": "Ag", "relative_intensity": null, "raman_active": true, "kinetic_energy": "O 95%", "motion": "stretches Sb–O"}, {"frequency_cm-1": 715, "symmetry": "Au", "relative_intensity": 19, "raman_active": false, "kinetic_energy": "O 96%", "motion": "stretches Sb–O"}, {"frequency_cm-1": 729, "symmetry": "Ag", "relative_intensity": null, "raman_active": true, "kinetic_energy": "O 95%", "motion": "stretches Sb–O"}, {"frequency_cm-1": 745, "symmetry": "Au", "relative_intensity": 8, "raman_active": false, "kinetic_energy": "O 98%", "motion": "stretches Sb–O"}, {"frequency_cm-1": 777, "symmetry": "Ag", "relative_intensity": null, "raman_active": true, "kinetic_energy": "O 99%", "motion": "stretches Sb–O"}, {"frequency_cm-1": 785, "symmetry": "Au", "relative_intensity": 7, "raman_active": false, "kinetic_energy": "O 98%", "motion": "stretches Sb–O"}]}, "structure": {"cell": {"a": 5.35, "b": 7.482, "c": 7.589, "alpha": 81.04, "beta": 88.25, "gamma": 89.72}, "sites": [["Y", "2i", 0.2149, 0.3926, 0.3435], ["Y", "2i", 0.2655, 0.8885, 0.3651], ["Sb", "2i", 0.2379, 0.3047, 0.8364], ["Sb", "2i", 0.2749, 0.8072, 0.8364], ["O", "2i", 0.0078, 0.8807, 0.6703], ["O", "2i", 0.0382, 0.3261, 0.6152], ["O", "2i", 0.0876, 0.8082, 0.0641], ["O", "2i", 0.1304, 0.5605, 0.8316], ["O", "2i", 0.3862, 0.0596, 0.8284], ["O", "2i", 0.4028, 0.3044, 0.0668], ["O", "2i", 0.4722, 0.6225, 0.3153], ["O", "2i", 0.4901, 0.8241, 0.613]], "relaxed_in": "r²SCAN", "starting_structure": "a calculated one from the Materials Project"}, "ground_state": {"method": "r²SCAN", "program": "dft", "energy_above_hull_meV_per_atom": 0, "magnetic_order": "none"}, "notes_on_the_results": {"notes": ["The second strongest line, at 461 cm⁻¹, is 94% as strong as the strongest, so a small error could make them change places.", "The Born charges, as means over directions and each element's atoms, are 3.87 for Y, 4.94 for Sb and −2.20 for O. A line's dipole needn't follow from the mean Born charges, since their principal values run from −3.07 to −1.31 for O."]}, "run_times": {"this_property": ["r²SCAN DFPT Γ-point phonons, permittivity and Born charges with their ground state (24 atoms, 36 k-points, further k-points of its own for the field's response): 49 s on 16 vCPUs (AMD EPYC)."]}}